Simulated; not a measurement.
{"formula": "VNi4Ga", "space_group": "C2/m", "property": "plasma frequency and Fermi velocity", "method": {"name": "r²SCAN", "program": "The DFT code and BoltzTraP2 26.3.1", "known_error": "In our tests on 28 metals, its plasma frequencies missed the measured ones by 13% in the median and were mostly too high, most of all in the magnets Fe and FeSn, at 1.7 and 2.6 times the measured."}, "notes": ["BoltzTraP2 interpolated the bands from 853 irreducible k-points. The sums over the Fermi surface are at 300 K, without spin–orbit coupling. The plasma frequency is Drude's, unscreened. All electrons are taken to have one mean free path λ, which isn't calculated. Correlations that make electrons heavier are left out."], "values": {"plasma_frequency_eV": 3.33, "rms_fermi_velocity_1e5_m_per_s": 2.74, "resistivity_times_mean_free_path_1e-16_ohm_m2": 14.4, "lowest_plasma_frequency_eV": 2.52, "highest_plasma_frequency_eV": 3.93, "resistivity_times_mean_free_path_along_best_axis_1e-16_ohm_m2": 9.76, "resistivity_times_mean_free_path_along_worst_axis_1e-16_ohm_m2": 25.5}, "structure": {"cell": {"a": 8.09, "b": 3.383, "c": 5.216, "beta": 108.4}, "sites": [["V", "2a", 0, 0, 0], ["Ni", "4i", 0.3328, 0, 0.1574], ["Ni", "4i", 0.3381, 0, 0.673], ["Ga", "2c", 0, 0, 0.5]], "relaxed_in": "r²SCAN", "starting_structure": "a calculated one from the Alexandria database"}, "ground_state": {"method": "r²SCAN", "program": "dft", "energy_above_hull_meV_per_atom": 47, "magnetic_order": "none"}, "notes_on_the_results": {"notes": ["The plasma frequency is 3.93 eV along b, 3.40 at 23° from the normal to the ab plane and 2.52 at 3° from [10−1], with a root mean square of 3.33. On their own k-mesh, these sums have 0.64 states per eV and atom at the Fermi level.", "The resistivity times λ is 9.76 × 10⁻¹⁶ Ω m² along b, 15.0 at 15° from the normal to the ab plane and 25.5 at 15° from a, with a harmonic mean of 14.4."]}, "run_times": {"this_property": ["r²SCAN single point with band energies, 2 runs (6 atoms, 672 k-points): 8 s (bands at 352 k-points) and 10 s (bands at 853 k-points) on 16 vCPUs (AMD EPYC).", "r²SCAN single point with band energies (6 atoms, 672 k-points, bands at 320 k-points): 26 s on 4 vCPUs (AMD EPYC).", "BoltzTraP2, band interpolation and Boltzmann transport, 2 runs (6 atoms, 5 bands): 6 s (352 irreducible k-points) and 8 s (853 irreducible k-points) on 4 vCPUs (AMD EPYC).", "Together these used 7.5 vCPU-minutes."]}}